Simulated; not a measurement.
{"formula": "ZrMn6Fe6", "space_group": "Cm", "property": "orbital make-up of the electronic states", "method": {"name": "r²SCAN, with Löwdin's projections of the states", "program": "our DFT code", "known_error": "In our tests on 61 crystals, our DFT code and VASP agreed within 0.05 eV on a centre and 1 point on a share nine times in ten, but another choice of orbitals often changes a share by 10 to 60% of itself, and typically moves a centre by 0.1 eV, or by 0.3 for an early metal's d and 0.7 for a metal's p."}, "notes": ["Our DFT code projects the states on free atoms' orbitals, made orthogonal by Löwdin's method, and our own script averages over energy, so counts and shares are approximate.", "A shell's centre is the mean energy of the middle 80% of its filled states, over all its element's atoms, and its marks are the means around their 10% and 90% points. Its count includes its share of the bonds, so a formally empty shell has one too.", "Energies are from the Fermi level, and states are counted down to −12 eV, or −17 for Zr 4d. A shell may have gaps between its marks, so its centre is a mean and needn't be a level. Weight in a distant band can pull a mark far out, and the centre too.", "Densities of states are of both spins, and are converged to about 5%, except beside narrow peaks and in dips. Those at the Fermi level are averaged over about 0.1 eV, so beside a steep edge they take in its tail.", "The rest of the states lies in shells that aren't named, such as most elements' outer s, or in no orbital, as between the atoms. Most metals' empty p shells aren't projected on, so their neighbours' counts and shares take in part of that weight.", "The remaining notes are on the crystal's structure and ground state.", "r²SCAN puts the magnetic metals Cr, Fe and Co too low in energy beside many of their compounds, so one that has been made can seem unstable, most of all where that element is among its competing phases.", "r²SCAN can give a metal moments that are too large, or that the real one lacks, and can choose the wrong order.", "r²SCAN's large moments on Mn made several metals' volumes over 5% too large in our tests."], "values": {"filled_shells": {"Zr 4d": {"electrons_per_atom": 3.1, "centre_eV": -2.17, "lower_mark_eV": -4.5, "upper_mark_eV": -0.5}, "Mn 3d": {"electrons_per_atom": 5.7, "centre_eV": -2.83, "lower_mark_eV": -4.5, "upper_mark_eV": -0.9}, "Fe 3d": {"electrons_per_atom": 6.8, "centre_eV": -2.47, "lower_mark_eV": -4.4, "upper_mark_eV": -0.8}}, "states_at_the_fermi_level_per_eV_per_atom": 0.52, "mean_states_per_eV_per_atom_in_ranges_from_the_fermi_level": {"−1.5 to 0 eV": 1.2, "−0.3 to 0 eV": 0.49, "0 to 0.3 eV": 0.62, "0 to 1.5 eV": 0.93}, "shares_at_the_fermi_level_percent": {"Fe 3d": 38, "Mn 3d": 31, "Zr 4d": 9, "the rest": 21}, "states_at_the_fermi_level_per_eV_per_atom_of_its_element": {"Zr 4d": 0.64, "Mn 3d": 0.35, "Fe 3d": 0.43}}, "structure": {"cell": {"a": 12.17, "b": 4.795, "c": 8.518, "beta": 134.39}, "sites": [["Zr", "2a", 0, 0, 0], ["Mn", "2a", 0.0159, 0, 0.3801], ["Mn", "2a", 0.0172, 0, 0.6688], ["Mn", "2a", 0.366, 0, 0.3833], ["Mn", "2a", 0.5151, 0, 0.2359], ["Mn", "2a", 0.5159, 0, 0.8232], ["Mn", "2a", 0.6505, 0, 0.6677], ["Fe", "2a", 0.2978, 0, 0.8148], ["Fe", "2a", 0.7273, 0, 0.2433], ["Fe", "4b", 0.2617, 0.2503, 0.0249], ["Fe", "4b", 0.2654, 0.2553, 0.5313]], "relaxed_in": "r²SCAN", "starting_structure": "a calculated one from the Alexandria database"}, "ground_state": {"method": "r²SCAN", "program": "our DFT code", "energy_above_hull_meV_per_atom": 71, "magnetic_order": "ferrimagnetic"}, "notes_on_the_results": {"notes": ["Within 1.5 eV of the Fermi level the density of states, per eV and atom and averaged over about 0.1 eV, is highest (1.77) at −1.15 eV. Within 1.5 eV of the Fermi level it is lowest (0.46) at −0.10 eV.", "The remaining notes are on the crystal's structure and ground state.", "The crystal's relaxation began in space group Immm with 13 atoms in the primitive cell, and didn't keep that symmetry."]}, "run_times": {"this_property": ["Our DFT code, r²SCAN single point with density of states (13 atoms, 9×9×9 k-mesh, 16×16×16 k-mesh for the density of states, spin-polarised): 8.5 min on 16 vCPUs (AMD EPYC)."]}}